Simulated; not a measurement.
{"formula": "Hg6Si2O7", "space_group": "C2/m", "property": "dielectric response", "method": {"name": "r²SCAN perturbation theory, at 0 K", "program": "dft", "known_error": "In our tests against measurements, in r²SCAN, electronic permittivities of main-group and closed-shell compounds were typically 4% too high (65 crystals), and static ones under 20 were 4% off (85, mostly measured at room temperature)."}, "notes": ["The indices and the reflectance, at normal incidence, hold well below the gap and above the vibrations, and the polarisability is by Clausius and Mossotti's relation. A single permittivity is a mean over directions, and the single index and the reflectance follow from the mean electronic permittivity. The principal indices are listed lowest first, and the birefringence is their spread.", "Tensors have x along a and y in the plane of a and b, and a Born tensor is that of the atom at its site's listed position, with a row for each direction of the field. An element's sites are numbered in the structure's order.", "The listed frequencies are harmonic, at Γ and transverse, with each degenerate set given once. Stability away from Γ wasn't calculated.", "The values leave out spin–orbit coupling.", "The remaining notes are on the crystal's structure and ground state.", "The gap in r²SCAN is typically 20 to 30% too narrow, by our tests."], "caution": "Some of these results are doubtful; see the notes after them.", "values": {"static_permittivity": 11.2, "electronic_permittivity": 5.27, "ionic_permittivity": 5.96, "refractive_index": 2.3, "principal_refractive_indices": [2.099, 2.188, 2.572], "birefringence": 0.474, "reflectance_below_the_gap": 0.155, "electronic_polarisability_Å3_per_formula_unit": 35.9, "static_permittivity_tensor": [[11.0, 0, 0], [0, 12.5, 0], [0, 0, 10.2]], "electronic_permittivity_tensor": [[6.47, 0, 0.5], [0, 4.4, 0], [0.5, 0, 4.94]], "born_charges_e": [{"site": "Hg1", "mean": 1.53, "tensor": [[2.32, 0, 0.45], [0, 1.42, 0], [0.45, 0, 0.85]]}, {"site": "Hg2", "mean": 1.57, "tensor": [[2.37, -0.13, 0.3], [-0.19, 0.93, -0.19], [0.34, -0.2, 1.4]]}, {"site": "Si", "mean": 3.67, "tensor": [[3.6, 0, -0.1], [0, 3.71, 0], [0.02, 0, 3.7]]}, {"site": "O1", "mean": -2.48, "tensor": [[-4.3, 0, -1.14], [0, -1.35, 0], [-1.14, 0, -1.79]]}, {"site": "O2", "mean": -2.43, "tensor": [[-3.13, 0, 0.24], [0, -1.83, 0], [-0.01, 0, -2.33]]}, {"site": "O3", "mean": -2.33, "tensor": [[-2.7, -0.14, -0.31], [0.06, -2.24, -0.63], [-0.28, -0.59, -2.06]]}], "infrared_active_frequencies_cm-1": [44, 52, 53, 59, 73, 106, 136, 145, 192, 227, 257, 274, 370, 390, 486, 499, 501, 802, 857, 869, 1120], "permittivity_that_each_adds": [0.41, 0.11, 0.12, 0.08, 0.05, 1.71, 1.3, 0.0, 0.11, 0.03, 0.04, 0.6, 0.05, 0.05, 0.53, 0.13, 0.09, 0.14, 0.17, 0.17, 0.08], "other_optical_frequencies_cm-1": [45, 48, 52, 57, 60, 71, 85, 106, 177, 195, 196, 198, 390, 404, 431, 469, 479, 637, 848, 890, 902], "highest_polar_longitudinal_frequency_cm-1": 1142}, "measured": ["Measured: refractive index 2.58 (at 589 nm, greatest principal value).", "Measured: refractive index 2.1 (at 589 nm, least principal value)."], "structure": {"cell": {"a": 11.818, "b": 7.634, "c": 6.1, "beta": 111.57}, "sites": [["Hg", "4i", 0.3853, 0, 0.9528], ["Hg", "8j", 0.116, 0.26, 0.5831], ["Si", "4i", 0.1474, 0, 0.1031], ["O", "2a", 0, 0, 0], ["O", "4i", 0.1944, 0, 0.8805], ["O", "8j", 0.1937, 0.1766, 0.262]], "relaxed_in": "r²SCAN", "starting_structure": "a measured one from the Crystallography Open Database"}, "ground_state": {"method": "r²SCAN", "program": "dft", "energy_above_hull_meV_per_atom": 0, "magnetic_order": "none"}, "notes_on_the_results": {"notes": ["The k-mesh may be coarse for the vibrations. It wasn't refined further, since a small error in their forces would change the static permittivity by under 4%.", "Of the 5.96 that the ions add to the mean permittivity, 1.71 comes from the vibration at 106 cm⁻¹ (kinetic energy 63% O, 22% Si and 15% Hg), 1.30 from that at 136 cm⁻¹ (58% O, 21% Si and 21% Hg) and 0.60 from that at 274 cm⁻¹ (47% Si, 41% O and 12% Hg). The lowest vibration that adds 0.1 or more is at 44 cm⁻¹ (99% Hg), and adds 0.41. The polar vibrations' mean frequency, weighted by what each adds and taken over inverse squares, is 102 cm⁻¹.", "The lowest optical vibration's kinetic energy is 99% Hg, and the highest one's 84% O and 16% Si.", "The structure's symmetry forbids piezoelectricity."]}, "run_times": {"this_property": ["r²SCAN DFPT Γ-point phonons, permittivity and Born charges with their ground state (15 atoms, 60 k-points, further k-points of its own for the field's response): 45 s on 16 vCPUs (AMD EPYC)."]}}